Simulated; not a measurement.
{"formula": "SrZr4(PO4)6", "space_group": "R-3", "property": "surface energy and band edges", "of": {"face": "(1 0 -1 1)", "terminations": ["O, with ZrO at 0.24 Å beneath it as cut", "O, with PO at 0.29 Å beneath it as cut"]}, "method": {"name": "r²SCAN on a slab", "program": "dft"}, "notes": ["The cut parts a slightly buckled plane of atoms, and a face that ends in the whole plane can have very different values.", "The cut breaks 7.0 Zr–O (2.02 to 2.14 Å), 1.4 P–O (1.54 Å) and 1.4 Sr–O (2.60 Å) bonds per nm², besides 2.8 Sr–O (3.49 Å) contacts, for the two new faces together.", "The slab's two sides differ, so its energy and stress are their means, and any pair of numbers is in the order of the terminations.", "The slab is bare and stoichiometric. A learned potential (PET-OMat) chose its cut and starting positions, from which r²SCAN relaxed it, with its middle held.", "The remaining notes are on the crystal's structure and ground state.", "The gap in r²SCAN is typically 20 to 30% too narrow, by our tests."], "caution": "Some of these results are doubtful; see the notes after them.", "values": {"mean_surface_energy_J_per_m2": null, "ionisation_energy_eV": null, "electron_affinity_eV": null}, "structure": {"cell": {"a": 8.738, "c": 23.458}, "sites": [["Sr", "3a", 0, 0, 0], ["Zr", "6c", 0, 0, 0.1496], ["Zr", "6c", 0, 0, 0.3559], ["P", "18f", 0.0083, 0.2907, 0.7476], ["O", "18f", 0.0025, 0.1822, 0.0881], ["O", "18f", 0.0035, 0.8086, 0.1972], ["O", "18f", 0.0568, 0.2201, 0.4029], ["O", "18f", 0.0652, 0.2187, 0.6975]], "relaxed_in": "r²SCAN", "starting_structure": "a calculated one from the Materials Project", "slab": {"atoms": 105, "thickness_A": 21.6, "surface_cell": {"a": 8.74, "b": 9.31, "gamma": 118.0}}}, "ground_state": {"method": "r²SCAN", "program": "dft", "energy_above_hull_meV_per_atom": 0, "magnetic_order": "none"}, "notes_on_the_results": {"notes": ["More than 3.5 Å below the face, neighbouring atoms move 0.6 Å against each other as the slab relaxes, so it may no longer be a piece of this crystal. So its figures are unreliable, and none is given as a value."], "on_the_method": {"known_error": "None applies, since it gives no value."}}, "run_times": {"this_property": ["The learned potential PET-OMat, first guess at the structure, which DFT may not use (35 atoms): 10 s on 4 vCPUs (Intel Xeon).", "The learned potential PET-OMat, screening and relaxations of candidate slabs, 5 runs: from 3.5 min (at most 128 atoms, 1 face) to 17 min (at most 200 atoms, 5 faces) on 16 vCPUs, summing to 43 min.", "r²SCAN relaxation in a fixed cell, 6 runs (4 k-points, cell with vacuum): from 20 s (70 atoms, 9 steps) to 1.9 min (105 atoms, 14 steps) on 16 vCPUs (AMD EPYC), summing to 7.0 min.", "r²SCAN single point, 11 runs: from 13 s (70 atoms, 4 k-points, cell with vacuum) to 5.2 min (105 atoms, 42 k-points, cell with vacuum) on 16 vCPUs (AMD EPYC), summing to 14 min.", "r²SCAN single point, 3 runs (35 atoms, 36 k-points): 31 to 40 s each on 4 vCPUs (AMD EPYC), summing to 1.7 min.", "r²SCAN single point with band energies, 3 runs (cell with vacuum): from 68 s (105 atoms, 9 k-points, bands at 8 k-points) to 3.8 min (175 atoms, 6 k-points, bands at 17 k-points) on 16 vCPUs (AMD EPYC), summing to 7.1 min.", "r²SCAN single point with band energies (35 atoms, 16 k-points, bands at 1 k-point): 11 s on 4 vCPUs (AMD EPYC).", "HSE06 single point with band energies (35 atoms, 16 k-points, bands at 1 k-point): 29 s on 16 vCPUs (AMD EPYC).", "HSE06 single point, 2 runs (cell with vacuum): 60 s (70 atoms, 4 k-points) and 1.9 min (105 atoms, 2 k-points) on 16 vCPUs (AMD EPYC).", "Together these used 20 vCPU-hours.", "These runs were for 3 cuts of its faces together."]}}